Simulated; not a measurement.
{"formula": "Sr2Pd3Sb2", "space_group": "C2/m", "property": "relaxed structure and formation energy", "method": {"name": "r²SCAN", "program": "dft", "known_error": "On compounds other than oxides and halides in our tests, it missed measured formation enthalpies by 0.06 eV per atom and volumes by 1.6% on average. Its competing phases and elements may have used any of our builds. Put on one zero, their energies agreed within 0.13 meV per atom in nine of ten, but about one magnetic run in fifty ended in another state."}, "notes": ["The values with spin–orbit coupling rest on a further run, with no atom moved. All the others leave it out.", "The hull is built from a list of measured and predicted phases of these elements, in the same method. Most of those were relaxed by a learned potential and then loosely by DFT, which in a few left the potential's cell as it was.", "In our tests the cohesive energies of 22 transition metals missed by 0.4 eV per atom on average, and a compound carries its elements' errors in proportion.", "The states at the Fermi level are averaged over about 0.1 eV.", "A label such as Pd1 counts that element's sites, in the structure's order.", "The formation energy is relative to fcc Sr (ferromagnetic in r²SCAN, unlike the real metal; the moments lower that metal by about 8 meV per Sr atom), fcc Pd (ferromagnetic in r²SCAN, unlike the real metal; the moments lower that metal by about 10 meV per Pd atom) and rhombohedral Sb.", "Our list of phases has no other structure of this formula, so none was compared."], "values": {"formation_energy_eV_per_atom": -0.8, "energy_above_hull_meV_per_atom": 121, "cohesive_energy_eV_per_atom": 3.8, "band_gap_eV": 0.0, "states_at_fermi_level_per_eV_per_atom": 0.39, "unenhanced_sommerfeld_coefficient_mJ_per_K2_per_mol_of_atoms": 0.93, "density_g_per_cm3": 7.27, "volume_Å3_per_atom": 24.09, "magnetic_order": "none", "formation_energy_with_spin_orbit_eV_per_atom": -0.794, "band_gap_with_spin_orbit_eV": 0.0, "states_at_fermi_level_with_spin_orbit_per_eV_per_atom": 0.4, "dimensions_of_bonding": 3, "is_polar": false, "nearest_neighbours_Å": {"Pd–Sb": 2.68, "Pd–Pd": 2.83, "Sr–Pd": 3.25}, "neighbours": {"Sr": "8 Pd at 3.25 to 3.85 Å, 4 Sb (1 at 3.27, 2 at 3.33 and 1 at 3.38 Å) and 3 Sr (1 at 3.70 and 2 at 4.14 Å) [1 more Sb at 3.86 Å]", "Pd1": "2 Pd at 2.83 Å, 4 Sb at 2.87 Å and 6 Sr (4 at 3.56 and 2 at 3.85 Å) [distorted icosahedron]", "Pd2": "3 Sb (2 at 2.68 and 1 at 2.74 Å), 3 Pd (1 at 2.83 and 2 at 3.28 Å) and 5 Sr (2 at 3.25, 1 at 3.39 and 2 at 3.59 Å)", "Sb": "5 Pd (2 at 2.68, 1 at 2.74 and 2 at 2.87 Å) and 4 Sr (1 at 3.27, 2 at 3.33 and 1 at 3.38 Å) [1 more Sr at 3.86 Å]"}, "shortest_distances_of_other_pairs_Å": {"Sb–Sb": 3.62}, "lowest_mixture_of_other_formulas": [{"formula": "SrPd2Sb", "space_group": "Pna2_1", "share_of_atoms": 0.571, "formation_energy_eV_per_atom": -0.852, "structure_is_by_analogy": true}, {"formula": "SrPdSb", "space_group": "P-6m2", "share_of_atoms": 0.429, "formation_energy_eV_per_atom": -1.013, "structure_is_by_analogy": true}], "energy_above_that_mixture_meV_per_atom": 121}, "structure": {"cell": {"a": 11.479, "b": 4.446, "c": 7.226, "beta": 113.84}, "sites": [["Sr", "4i", 0.3666, 0, 0.2473], ["Pd", "2a", 0, 0, 0], ["Pd", "4i", 0.1349, 0, 0.4262], ["Sb", "4i", 0.3542, 0, 0.7725]], "relaxed_in": "r²SCAN", "before_relaxation": {"source": "a calculated one from the Alexandria database", "space_group": "C2/m", "cell": {"a": 11.491, "b": 4.47, "c": 7.27, "beta": 114.07}, "sites": [["Sr", "4i", 0.3651, 0, 0.2442], ["Pd", "2a", 0, 0, 0], ["Pd", "4i", 0.126, 0, 0.4283], ["Sb", "4i", 0.3537, 0, 0.7672]]}}, "notes_on_the_results": {"notes": ["DFT reaches this structure both by itself and after a learned potential has taken the relaxation's first steps. No distortion of lower symmetry was looked for, except any that an order of spins or orbitals brings, so the crystal may be unstable against one.", "No lower state came from starting with parallel spins."]}, "run_times": {"relaxation_and_ground_state": ["The learned potential PET-MAD, first guess at the structure, which DFT may not use (7 atoms): 8 s on 4 vCPUs (AMD EPYC).", "r²SCAN single point, 5 runs (7 atoms): from 15 s (200 k-points, light settings) to 49 s (200 k-points, spin-polarised, light settings) on 4 vCPUs (Intel Xeon), summing to 2.4 min.", "r²SCAN single point (7 atoms, 525 k-points): 5 s on 16 vCPUs (AMD EPYC).", "r²SCAN relaxation (7 atoms, 240 k-points, 7 steps): 12 s on 16 vCPUs (Intel Xeon).", "r²SCAN relaxation (7 atoms, 100 k-points, 4 steps): 26 s on 4 vCPUs (Intel Xeon).", "r²SCAN single point with band energies (7 atoms, 288 k-points, bands at 346 k-points): 31 s on 16 vCPUs (Intel Xeon).", "r²SCAN single point with density of states (7 atoms, 108 k-points, 864-point k-mesh for the density of states): 11 s on 16 vCPUs (Intel Xeon).", "r²SCAN+SOC single point with density of states (7 atoms, 108 k-points, 864-point k-mesh for the density of states): 48 s on 16 vCPUs (Intel Xeon).", "Together these used 40 vCPU-minutes."]}}